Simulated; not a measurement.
{"formula": "PbTaSe2", "space_group": "P-6m2", "property": "plasma frequency and Fermi velocity", "method": {"name": "r²SCAN", "program": "The DFT code and BoltzTraP2 26.3.1", "known_error": "In our tests on 28 metals, its plasma frequencies missed the measured ones by 13% in the median and were mostly too high, most of all in the magnets Fe and FeSn, at 1.7 and 2.6 times the measured."}, "notes": ["BoltzTraP2 interpolated the bands from 2772 irreducible k-points. The sums over the Fermi surface are at 300 K, without spin–orbit coupling. The plasma frequency is Drude's, unscreened. All electrons are taken to have one mean free path λ, which isn't calculated. Correlations that make electrons heavier are left out."], "values": {"plasma_frequency_eV": 4.35, "rms_fermi_velocity_1e5_m_per_s": 6.32, "resistivity_times_mean_free_path_1e-16_ohm_m2": 19.9, "lowest_plasma_frequency_eV": 2.52, "highest_plasma_frequency_eV": 5.02, "resistivity_times_mean_free_path_along_best_axis_1e-16_ohm_m2": 15.1, "resistivity_times_mean_free_path_along_worst_axis_1e-16_ohm_m2": 53.6}, "structure": {"cell": {"a": 3.468, "c": 9.415}, "sites": [["Pb", "1a", 0, 0, 0], ["Ta", "1d", "1/3", "2/3", 0.5], ["Se", "2g", 0, 0, 0.325]], "relaxed_in": "r²SCAN", "starting_structure": "a measured one from the Crystallography Open Database"}, "ground_state": {"method": "r²SCAN", "program": "dft", "energy_above_hull_meV_per_atom": 0, "magnetic_order": "none"}, "notes_on_the_results": {"notes": ["The plasma frequency is 5.02 eV in the ab plane and 2.52 along c, with a root mean square of 4.35.", "The resistivity times λ is 15.1 × 10⁻¹⁶ Ω m² in the ab plane and 53.6 along c, with a harmonic mean of 19.9."]}, "run_times": {"this_property": ["r²SCAN single point with band energies, 7 runs (4 atoms, 605 k-points): from 7 s (bands at 63 k-points) to 21 s (bands at 420 k-points) on 4 vCPUs (AMD EPYC), summing to 91 s.", "r²SCAN single point with band energies, 2 runs (4 atoms, 605 k-points): 14 s (bands at 1,064 k-points) and 21 s (bands at 2,772 k-points) on 16 vCPUs (AMD EPYC).", "BoltzTraP2, band interpolation and Boltzmann transport, 5 runs (4 atoms, 3 bands): from 7 s (63 irreducible k-points) to 66 s (2,772 irreducible k-points) on 4 vCPUs (Intel Xeon), summing to 1.7 min.", "Together these used 22 vCPU-minutes."]}}